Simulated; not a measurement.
{"formula": "RbK2Br3", "space_group": "P-3m1", "property": "lattice thermal conductivity", "of": {"temperature_K": 600}, "method": {"name": "the phonons' Boltzmann equation with three-phonon, four-phonon and isotope scattering, and wave-like tunnelling between branches, on forces from r²SCAN+rVV10", "program": "The DFT code, phono3py 4.13 and FourPhonon 1.3, with our own scripts for the force constants", "known_error": "In our tests near 300 K, some in PBEsol, crystals that were too anharmonic for this method or had imaginary modes came out at 0.3 to 4 times the measured value."}, "notes": ["Rb and K are ordered here on sites with like surroundings, over which a real sample may mix them at random. The conductivity is the ordered model's. Scattering by disorder is left out, so the disordered alloy's may be several times lower, above all where it mixes unlike masses.", "An element's sites are numbered in the order in which the structure lists them.", "Wavevectors q are in the reciprocal axes of the conventional cell.", "The remaining notes are on the crystal's structure and ground state.", "The gap of a halide in r²SCAN+rVV10 is typically 25 to 35% too narrow, by our tests."], "caution": "Some of these results are doubtful; see the notes after them.", "structure": {"cell": {"a": 4.691, "c": 11.528}, "sites": [["Rb", "1a", 0, 0, 0], ["K", "2d", "1/3", "2/3", 0.339], ["Br", "1b", 0, 0, 0.5], ["Br", "2d", "1/3", "2/3", 0.8218]], "relaxed_in": "r²SCAN+rVV10", "starting_structure": "a calculated one from the Open Quantum Materials Database"}, "values": {"conductivity_W_per_m_K": null}, "ground_state": {"method": "r²SCAN+rVV10", "program": "dft", "energy_above_hull_meV_per_atom": 3, "magnetic_order": "none"}, "notes_on_the_results": {"notes": ["The conductivity isn't settled, since in displacements as large as thermal motion's at 600 K the cubic forces are 48.2% of the harmonic ones, and we trust force constants of the lattice at rest only up to 30%. The fitted force constants give no imaginary phonon.", "Its phonons' widths are on average 11.5% of their frequencies, where we trust this perturbation theory only up to 8%. Without four-phonon scattering, whose calculated rates are unsure once they are so high, the mean width would be 3.8%. The solution itself came to 0.99 W/(m K), as a mean over directions. That and the figures below may be far off, and count as no values. In our tests, crystals that were too anharmonic mostly came out at 0.4 to 0.9 times their measured conductivities, but CuI at 4 times. The force constants were fitted to the forces in 124 randomly displaced supercells, with Born charges found by perturbation theory with r²SCAN.", "By direction, the solution came to 0.97 W/(m K) in the plane of a and b, and 1.01 along c.", "The heat capacity is 1.13 MJ/(m³ K). In displacements as large as classical thermal motion's, the cubic forces are 48% of the harmonic ones. The strongest bonds set that figure, which says little of a loosely held atom. Over all the modes, most of which carry little heat, the phonons' widths are on average 11.5% of their frequencies, and would be 3.8% without four-phonon scattering. Four-phonon collisions make 32% of the scattering of those that carry the heat.", "Half of the heat is carried by phonons below 40 cm⁻¹, and nine tenths below 70, in a spectrum that reaches 162. Half is carried by free paths of over 4.7 nm, in modes that hold 6.0% of the heat capacity. Half is carried by phonons that are faster than 1.6 km/s, and half by those that live longer than 2.7 ps. These medians follow whichever modes still carry the heat, so more scattering can raise them.", "By frequency, in steps of 10 cm⁻¹ from zero, the shares of the heat are 5, 12, 15, 18, 17, 15, 9 and 5%, with 5% above 80. By branch, counted from the lowest at each wavevector, the first 6 carry 24, 22, 18, 10, 10 and 6%, and the other 12 together 10%.", "These are the 8 modes with the largest shares of the heat on this mesh of 2,023 wavevectors, each with its number of equivalent wavevectors, its frequency, speed and lifetime, and their joint share: branch 2 at q = (1/17, 0, 1/7), ×6, 8 cm⁻¹, 1.3 km/s, 68 ps, 1.3%; branch 1 at q = (1/17, 0, 1/7), ×6, 8 cm⁻¹, 1.2 km/s, 60 ps, 1.1%; branch 3 at q = (0, 0, 1/7), ×2, 11 cm⁻¹, 2.8 km/s, 31 ps, 1.0%; branch 3 at q = (1/17, 0, 0), ×6, 15 cm⁻¹, 3.5 km/s, 5.3 ps, 0.9%; branch 1 at q = (1/17, 1/17, 0), ×6, 10 cm⁻¹, 1.2 km/s, 60 ps, 0.9%; branch 2 at q = (1/17, 0, 0), ×6, 9 cm⁻¹, 2.5 km/s, 10 ps, 0.9%; branch 1 at q = (0, 1/17, 1/7), ×6, 9 cm⁻¹, 2.4 km/s, 13 ps, 0.8%; branch 1 at q = (1/17, 1/17, 2/7), ×12, 15 cm⁻¹, 1.5 km/s, 20 ps, 0.8%. The modes nearest Γ also stand for the longer waves that the mesh misses, so their shares, and those of the lowest frequencies, depend on the mesh. The four-phonon rates are sampled at random, so the lifetime and share of a mode that is scattered mostly that way can be far off.", "It would be 51% higher without four-phonon scattering, the same with one isotope of each element, and 1% lower by relaxation times, which treat every collision as resisting the flow. Tunnelling between modes gives 21% of it, or 0.21 W/(m K), which is left out of the shares of the heat above. Our own correction for the longest sound waves, which phono3py's mesh samples poorly, gives 3% of the conductivity. In grains of 100 nm, whose walls scatter every phonon, it is 0.92 W/(m K), or 93% as much. That includes 0.20 W/(m K) of tunnelling, which was calculated again with the walls' scattering added to the modes' widths. Of the heat in those grains, tunnelling aside, half is carried below 42 cm⁻¹ and nine tenths below 71, and the lowest three branches carry 61%. Tunnelling isn't calculated again for the mean values without four-phonon scattering and with one isotope of each element, but is held at 0.21 W/(m K).", "By the fitted force constants, the lowest optical mode at Γ is 56 cm⁻¹, moving the atoms mostly perpendicular to c, with 57% of its kinetic energy on Br (48% on Br1), 33% on Rb and 10% on K; and the lowest mode of the waves that double the cell, at A, is 29 cm⁻¹, moving the atoms mostly perpendicular to c, with 52% of its kinetic energy on Br (52% on Br2) and 40% on Rb. Under 40 cm⁻¹ the fit can be off by tens of cm⁻¹, and can hide a weak instability. A mode can be low because its atoms are heavy, so these shares needn't show which atom is held most loosely.", "At 600 K its phonons are strongly damped. Heat then also shifts their frequencies, which is left out, and can change the value by a third or more.", "A separate calculation of its harmonic spectrum, by frozen waves, found no imaginary mode at its own wavevectors."]}, "run_times": {"this_property": ["Drawing of randomly displaced supercells: 2 s on 4 vCPUs (AMD EPYC).", "r²SCAN+rVV10 single point, 12 runs (30 atoms): from 6 s to 34 s (both of those: 6 k-points) on 16 vCPUs (Intel Xeon), summing to 2.4 min.", "r²SCAN+rVV10 single point, 116 runs: from 6 s (18 atoms, 3 k-points) to 30 s (30 atoms, 3 k-points) on 4 vCPUs (Intel Xeon), summing to 36 min.", "r²SCAN DFPT permittivity and Born charges with their ground state (6 atoms, 50 k-points, further k-points of its own for the field's response): 21 s on 4 vCPUs (Intel Xeon).", "phono3py and FourPhonon, phonon Boltzmann transport with three-phonon scattering and randomly sampled four-phonon processes, after a fit of force constants to given forces (6 atoms, 2,023 three-phonon q-points): 3.0 min on 16 vCPUs (AMD EPYC).", "Together these used 3.8 vCPU-hours."]}}